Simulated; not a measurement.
{"fragment": "CHCHCCHCH", "formula": "C5H4", "face": "Ni(111)", "about": "Part of a network of reactions for the thermal atomic layer deposition of Ni on itself. The slab was cut from the crystal at rev-vdW-DF2's lattice (a = 3.497 Å), and is 6.1 Å thick, with its lowest 50% of atoms held. It's a magnet in rev-vdW-DF2, with up to 0.7 μB on an atom, and the learned potentials that proposed its structures take no spin. In rev-vdW-DF2's tests of this slab with Cl, CO and an adatom, a finer k-mesh than the energies' moved an energy of adsorption by up to 0.01 eV (0.8%), a wider cell (where the site was the same) by 0.007 eV (0.4%), and more held layers by 0.01 eV (0.6%), where the percentages are of those energies' mean size. r²SCAN+rVV10 makes the clean slab a stronger magnet than rev-vdW-DF2 does (0.81 μB an atom against 0.65), and can stand apart on it: counted from CH₄ and H₂, it puts a C atom 0.48 eV higher, against at most 0.13 on the pure metals without spin.", "method": "Plane-wave PAW DFT. rev-vdW-DF2 made the structures and vibrations, from starts that learned potentials proposed, and r²SCAN+rVV10, optB88-vdW and RPBE are single points on those structures. optB88-vdW is close kin to rev-vdW-DF2, so their agreement shows little, and RPBE has no dispersion, so it binds large fragments too weakly. A star marks what is adsorbed. Each fragment is alone in its cell on a clean face, where a film that grows is crowded and rough. Energies are electronic, with no zero-point energy unless they say so. The slab is Ni64, with its lowest 32 atoms held, in a cell of 0.85 nm² by 22.5 Å, with a dipole correction. Its k-mesh is 2×2 shifted for structures and 3×3 shifted for energies, which are extrapolated from a Gaussian smearing of 0.2 eV. Each energy had a search for lower electronic states. rev-vdW-DF2's also tested for a magnet, and the other methods have spin only where it found one. Free molecules and solids were relaxed in rev-vdW-DF2 too, in cells and meshes of their own, and each method has one cutoff for them and the slab. Atoms count as bonded within 1.22 times the sum of their covalent radii plus 0.1 Å, and hollows of different stacking aren't told apart. Wavenumbers are with the slab held still, so by the reduced mass the stretch of a bond to one of its atoms is too low, by up to about half where that atom is much the lighter.", "search": "The learned potential PET-MAD relaxed 112 starts, which were made by docking it at random sites. It then tried 96 changes to the lowest. Another learned potential relaxed 144 more starts. DFT relaxed 2 of the proposed structures.", "known_errors": ["Against 9 binding energies of H, O and small molecules on Ru, Rh and Ir, derived from measurements, the mean absolute error was 0.33 eV (29% of the mean size) in rev-vdW-DF2, 0.49 (43%) in r²SCAN+rVV10, 0.33 (29%) in optB88-vdW and 0.29 (25%) in RPBE. In rev-vdW-DF2, all of them were too strong. RPBE's error is mostly that of NH₃ and two alkanes, which it binds too weakly or not at all. In rev-vdW-DF2, 7 differences between them of over 0.2 eV (0.61 on average) were 25% off, and 100% had the right sign. So rev-vdW-DF2 missed our pass mark (0.2 eV and 25%, with differences under 50% off and 85% right in sign). Trends between faces are barely tested. No measured case had a halogen, a precursor or a large ligand, or was on Mo or a compound.", "A random 75 early fragments were searched again, about three times as hard and from another seed. In rev-vdW-DF2 that found a state over 0.1 eV lower (3% of a mean formation energy) in 6 of them, by at most 0.8 eV. The larger ones among them had had about 50 to 65 starts on PET-MAD, where later ones have 112."], "first_starts_that_became_something_else_on_PET-MAD": {"cyclo[CCHCHCHCH]*": 6, "CHCHCCCH* + H*": 4, "cyclo[C(CHCH)CHCH]*": 2, "CHCHC(CH)CH*": 1}, "formation_energy_eV": {"reaction": "5 CH4(g) → CHCHCCHCH* + 8 H2(g)", "rev-vdW-DF2": 5.02, "r²SCAN+rVV10": 5.59, "optB88-vdW": 5.16, "RPBE": 7.04, "range": "2.02 eV, 35% of their mean size (0.57 eV without RPBE)", "signs": "agree"}, "in_rev-vdW-DF2": {"bonded": "C to 3 Ni (×3); C to 1 Ni (×2)", "bonds_to_the_slab_Å": {"C1–Ni(s)": [1.9, 2.05, 2.09], "C3–Ni(s)": [2.1], "C5–Ni(s)": [1.89, 2.18, 2.19], "C6–Ni(s)": [2.1], "C8–Ni(s)": [1.9, 2.06, 2.09]}, "own_bonds_Å": {"C1–H2": 1.11, "C1–C3": 1.42, "C3–H4": 1.1, "C3–C5": 1.44, "C5–C6": 1.44, "C6–H7": 1.1, "C6–C8": 1.42, "C8–H9": 1.11}, "bader_charge_e": -0.98, "bader_charges_e": {"C1": -0.36, "H2": 0.04, "C3": -0.07, "H4": 0.04, "C5": -0.26, "C6": -0.07, "H7": 0.04, "C8": -0.36, "H9": 0.04}, "work_function_eV": {"clean": 5.33, "with_it": 4.54}, "d_band_centre_of_the_bonded_atoms_when_clean_eV": -1.46, "moment_of_the_cell_μB": {"clean": 41.45, "with_it": 38.98}, "largest_move_of_a_slab_atom_Å": 0.13, "wavenumbers_cm-1": "161 221 232 272 314 382 403 419 463 520 568 663 687 852 877 967 1043 1156 1165 1179 1209 1347 1360 2819 2827 2961 2964", "poses_and_their_eV_above_it_on_the_structures_mesh": [["C to 3 Ni (×3); C to 1 Ni (×2)", 0.0], ["C to 3 Ni (×3); C to 1 Ni (×2)", 0.12]], "structure_Å": "C1 0.00 0.00 1.45; H2 0.89 0.30 2.06; C3 -1.25 0.29 2.07; H4 -1.27 0.90 2.99; C5 -2.49 -0.14 1.50; C6 -3.74 0.29 2.07; H7 -3.72 0.89 2.99; C8 -4.98 -0.01 1.46; H9 -5.87 0.29 2.06; Ni(s) 0.02 -1.30 0.07; Ni(s) -1.25 0.96 0.08; Ni(s) 1.22 0.87 0.05; Ni(s) -2.49 -1.31 0.02; Ni(s) -3.74 0.96 0.09; Ni(s) -5.01 -1.30 0.07; Ni(s) -6.21 0.87 0.05"}, "run_times": ["a search for a fragment's poses with the learned potential PET-MAD (73 atoms): 448 s on 16 vCPUs (AMD EPYC).", "relaxations with a learned potential, and not DFT (73 atoms): 26 s on one shared H100.", "rev-vdW-DF2 relaxation of a slab, 3 runs (64 to 73 atoms): 78 to 140 s each on 16 vCPUs (AMD EPYC).", "rev-vdW-DF2 single point on a slab, with a search for lower electronic states, 3 runs (64 to 73 atoms): 145 to 168 s each on 16 vCPUs (AMD EPYC, Intel Xeon).", "r²SCAN+rVV10 single point on a slab, with a search for lower electronic states, 2 runs (64 to 73 atoms): 384 to 550 s each on 16 vCPUs (AMD EPYC, Intel Xeon).", "optB88-vdW single point on a slab, with a search for lower electronic states, 2 runs (64 to 73 atoms): 158 to 299 s each on 16 vCPUs (AMD EPYC).", "RPBE single point on a slab, with a search for lower electronic states, 2 runs (64 to 73 atoms): 260 to 316 s each on 16 vCPUs (Intel Xeon).", "rev-vdW-DF2 force constants of an adsorbate by finite differences in the DFT code, 2 runs (73 atoms): 430 to 743 s each on 16 vCPUs (AMD EPYC, Intel Xeon)."]}